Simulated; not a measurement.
{"formula": "TiPtIn", "space_group": "P-62m", "property": "magnetic ground state among collinear orders", "method": {"name": "r²SCAN", "program": "dft", "known_error": "On metals with no moment on V to Ni or in an f shell in our tests, it told rightly whether a magnet has a net moment or is an antiferromagnet in 4 of 7, gave moments to 7 of 18 that have no magnetic order, and made weak magnets' moments several times too large. Its competing phases and elements may have used any of our builds. Put on one zero, their energies agreed within 0.13 meV per atom in nine of ten, but about one magnetic run in fifty ended in another state."}, "notes": ["The moments are spins alone, and a site's is that within a sphere whose radius is about 0.4 of its atom's shortest bond.", "A label such as Pt2 counts that element's sites, in the structure's order.", "The values with spin–orbit coupling rest on a further run, with no atom moved and the spins started along c. All the others leave it out.", "r²SCAN can give a metal moments that are too large, or that the real one lacks, and can choose the wrong order."], "caution": "Some of these results are doubtful; see the notes after them.", "structure": {"cell": {"a": 7.582, "c": 3.18}, "sites": [["Ti", "3f", 0.382, 0, 0], ["Pt", "1a", 0, 0, 0], ["Pt", "2d", "1/3", "2/3", 0.5], ["In", "3g", 0.7133, 0, 0.5]], "relaxed_in": "r²SCAN", "starting_structure": "a calculated one from the Alexandria database"}, "values": {"magnetic_order": "antiferromagnetic", "kind_of_order_is_decided_in_this_method": true, "net_moment_μB_per_formula_unit": 0.0, "site_moments_μB": {"Ti": [0.58, -0.58, 0.55, -0.55, 0.5, -0.5], "Pt2": [0.05, -0.05, 0.01, -0.01]}, "with_spin_orbit": {"sizes_of_spin_moments_μB": {"Ti": 0.56}}, "without_it_on_the_same_k_points": {"sizes_of_spin_moments_μB": {"Ti": 0.57}}, "list_of_orders": [{"order": "the ground state's order (spins opposed in 1/3 of the Ti–Ti pairs at 4.08 Å and 2/3 at 5.02 Å)", "energy_meV_per_magnetic_atom": -11.9}, {"order": "spins opposed in 2/3 of the Ti–Ti pairs at 4.08 Å and 2/3 at 5.02 Å", "energy_meV_per_magnetic_atom": -11.5}, {"order": "spins opposed in 2/3 of the Ti–Ti pairs at 4.08 Å and none at 5.02 Å", "energy_meV_per_magnetic_atom": -4.8}, {"order": "parallel spins (0.4 μB on Ti)", "energy_meV_per_magnetic_atom": 0}]}, "ground_state": {"method": "r²SCAN", "program": "dft", "energy_above_hull_meV_per_atom": 57}, "notes_on_the_results": {"notes": ["By their coarse meshes of k-points, the list's energies can be several meV off.", "Spins are parallel out to 3.18 Å, and opposed in 1/3 of the Ti–Ti pairs at 4.10 Å and in 2/3 at 5.02 Å. The spins form (100) layers 1.6 to 2.5 Å apart, three up and three down.", "This is the lowest state found from nine collinear starts. The list's distances and energies, per Ti, are from rougher runs with fewer k-points, on the structure relaxed from parallel spins. With the two compared states relaxed and with the full k-points, this state lies 15.6 meV per Ti below parallel spins. The list leaves out the state without moments, which lies at +51."]}}